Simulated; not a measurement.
{"formula": "Cs2GeO2", "space_group": "P-1", "property": "electric field gradients and quadrupole couplings", "method": {"name": "r²SCAN+rVV10", "program": "dft", "known_error": "In our tests on 74 crystals, 83 quadrupole couplings of various elements lay typically 10% from the measured ones, and within 25% four times in five, though small ones can be far off."}, "notes": ["The gradients are for atoms at rest. Vzz is the tensor's principal value of largest size. A coupling is the size of eQVzz/h, for the isotope's tabulated quadrupole moment Q (Stone, IAEA, INDC(NDS)-0833, 2021). A site's number counts its element's sites in the structure's order.", "The remaining notes are on the crystal's structure and ground state.", "The gap in r²SCAN+rVV10 is typically 20 to 30% too narrow, by our tests."], "caution": "Some of these results are doubtful; see the notes after them.", "structure": {"cell": {"a": 7.332, "b": 7.579, "c": 10.781, "alpha": 74.23, "beta": 72.77, "gamma": 62.87}, "sites": [["Cs", "2i", 0.0242, 0.0293, 0.2226], ["Cs", "2i", 0.0345, 0.5861, 0.1295], ["Cs", "2i", 0.4704, 0.4841, 0.8143], ["Cs", "2i", 0.493, 0.7688, 0.4674], ["Ge", "2i", -0.0177, 0.6726, 0.5405], ["Ge", "2i", 0.4392, 0.9538, 0.9031], ["O", "2i", 0.1269, 0.5344, 0.3923], ["O", "2i", 0.1811, 0.5931, 0.6335], ["O", "2i", 0.2919, 0.807, 0.9855], ["O", "2i", 0.3305, 0.1642, 0.0087]], "relaxed_in": "r²SCAN+rVV10", "starting_structure": "a calculated one from the Open Quantum Materials Database"}, "values": {"sites": {"Cs1": {"Vzz_1e21_V_per_m2": -12.2, "asymmetry": 0.61, "isotope": "133Cs", "quadrupole_coupling_size_MHz": 1.01, "highest_NQR_line_MHz": 0.209}, "Cs2": {"Vzz_1e21_V_per_m2": -12.5, "asymmetry": 0.68, "isotope": "133Cs", "quadrupole_coupling_size_MHz": 1.04, "highest_NQR_line_MHz": 0.211}, "Cs3": {"Vzz_1e21_V_per_m2": -8.77, "asymmetry": 0.47, "isotope": "133Cs", "quadrupole_coupling_size_MHz": 0.727, "highest_NQR_line_MHz": 0.152}, "Cs4": {"Vzz_1e21_V_per_m2": 12.7, "asymmetry": 0.83, "isotope": "133Cs", "quadrupole_coupling_size_MHz": 1.06, "highest_NQR_line_MHz": 0.21}, "Ge1": {"Vzz_1e21_V_per_m2": -18.8, "asymmetry": 0.76, "isotope": "73Ge", "quadrupole_coupling_size_MHz": 89.3, "highest_NQR_line_MHz": 14.2}, "Ge2": {"Vzz_1e21_V_per_m2": -18.7, "asymmetry": 0.77, "isotope": "73Ge", "quadrupole_coupling_size_MHz": 88.7, "highest_NQR_line_MHz": 14.1}, "O1": {"Vzz_1e21_V_per_m2": -6.32, "asymmetry": 0.94, "Vzz_axis": "at 89° to its shortest bond (to Ge)", "isotope": "17O", "quadrupole_coupling_size_MHz": 3.91, "highest_NQR_line_MHz": 1.04}, "O2": {"Vzz_1e21_V_per_m2": 6.18, "asymmetry": 0.43, "Vzz_axis": "towards a neighbouring Ge", "isotope": "17O", "quadrupole_coupling_size_MHz": 3.83, "highest_NQR_line_MHz": 1.11}, "O3": {"Vzz_1e21_V_per_m2": 5.78, "asymmetry": 0.5, "Vzz_axis": "towards a neighbouring Ge", "isotope": "17O", "quadrupole_coupling_size_MHz": 3.58, "highest_NQR_line_MHz": 1.03}, "O4": {"Vzz_1e21_V_per_m2": -6.71, "asymmetry": 0.88, "Vzz_axis": "at 87° to its shortest bond (to Ge)", "isotope": "17O", "quadrupole_coupling_size_MHz": 4.15, "highest_NQR_line_MHz": 1.12}}}, "ground_state": {"method": "r²SCAN+rVV10", "program": "dft", "energy_above_hull_meV_per_atom": 64, "magnetic_order": "none"}, "notes_on_the_results": {"notes": ["By Löwdin's projections, O1's p orbital along the axis of Vzz holds 1.77 electrons, and the two across it 1.59 each on average; O2's p orbital along the axis of Vzz holds 1.54 electrons, and the two across it 1.71 each on average; O4's p orbital along the axis of Vzz holds 1.77 electrons, and the two across it 1.59 each on average. These counts move charge from anions to cations, so they compare only between sites with like neighbours, and to about 0.03 electron. In our tests an imbalance of under 0.2 electron followed the gradient poorly.", "Where the asymmetry is near 1, Vzz's sign and axis say little."]}, "run_times": {"this_property": ["r²SCAN+rVV10 single point with electric field gradients (20 atoms, 90 k-points): 13 s on 16 vCPUs (AMD EPYC).", "r²SCAN+rVV10 single point (20 atoms, 90 k-points): 31 s on 16 vCPUs (Intel Xeon).", "Together these used 12 vCPU-minutes."]}}